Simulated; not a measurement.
{"formula": "Ti0.5V1.5GaC", "space_group": "P6_3/mmc", "property": "random alloy", "of": {"alloy": "(Ti1-xVx)2GaC", "x": 0.75}, "method": {"name": "r²SCAN on a special quasirandom cell of 64 atoms, at 0 K and without the entropy of mixing", "program": "The DFT code, and icet 4.0 for the arrangement", "known_error": "We have no test on such alloys, and in our tests on eight alloys of two metals, the mixing energy missed the measured or fitted one by 17 meV per atom on average, and by 48 in Cu–Au."}, "notes": ["Neither end member was found to have moments, and the cell was calculated without spin.", "The distances are means over each shared site's 3 nearest atoms.", "The formation energy is relative to ω-Ti (lower in r²SCAN than its usual form), bcc V, α-Ga and graphite.", "Our list of phases has no other structure of this formula, so none was compared."], "structure": {"cell": {"a": 2.944, "c": 12.96}, "sites": [[{"Ti": 0.25, "V": 0.75}, "4f", "1/3", "2/3", 0.5864], ["Ga", "2c", "1/3", "2/3", 0.25], ["C", "2a", 0, 0, 0]], "relaxed_in": "r²SCAN", "starting_structure": "one between the relaxed Ti2GaC and V2GaC, both begun in the structure of Ti2GaC, which is a calculated one from the Materials Project"}, "values": {"mixing_energy_meV_per_atom": -0.5, "interaction_parameter_eV_per_shared_site": -0.005, "formation_energy_eV_per_atom": -0.653, "density_g_per_cm3": 6.22, "volume_Å3_per_atom": 12.16, "volume_above_vegards_law_percent": -0.4, "mean_nearest_neighbour_distances_Å": {"Ti–C": 2.09, "V–C": 2.02}}, "ground_state": {"method": "r²SCAN", "program": "dft", "energy_above_hull_meV_per_atom": 0}, "notes_on_the_results": {"notes": ["The mixing energy takes the end members on the cell's own k-points, and would be −0.3 meV per atom with them on their usual meshes. In our tests on small cells of metals, the k-points left errors of up to 4 meV per atom in the mixing energy.", "The structure is the supercell's average, in Ti2GaC's symmetry, and the atoms lie up to 0.13 Å from its sites. A learned potential took the relaxation's first steps, and DFT finished it."]}, "run_times": {"this_property": ["r²SCAN single point, 14 runs (8 atoms): from 5 s (432 k-points, light settings) to 15 s (432 k-points, spin-polarised, light settings) on 4 vCPUs, summing to 2.3 min.", "r²SCAN single point, 5 runs: from 8 s (16 atoms, 216 k-points, spin-polarised, light settings) to 3.6 min (64 atoms, 120 k-points) on 16 vCPUs (AMD EPYC), summing to 4.6 min.", "r²SCAN relaxation, 2 runs (8 atoms, 6 steps): 11 s (507 k-points) and 17 s (432 k-points) on 4 vCPUs.", "r²SCAN relaxation, 2 runs: 10 s (8 atoms, 1,156 k-points, 4 steps) and 2.5 min (64 atoms, 60 k-points, 5 steps) on 16 vCPUs (AMD EPYC).", "r²SCAN single point with band energies, 2 runs (8 atoms): 13 s (507 k-points, bands at 164 k-points) and 14 s (588 k-points, bands at 216 k-points) on 4 vCPUs.", "The learned potential PET-OMat, first guess at the structure, which DFT may not use (8 atoms): 11 s on 4 vCPUs (AMD EPYC).", "The learned potential PET-MAD, relaxations of the shaken end members, with the choice of their supercell (64 atoms): 42 s on 4 vCPUs (AMD EPYC).", "icet and the learned potential PET-MAD, search for a special quasirandom structure, and its relaxation to start DFT from (64 atoms): 45 s on 4 vCPUs (AMD EPYC).", "Together these used 2.2 vCPU-hours.", "Its runs, timed or not, include those on its pure end members."]}}